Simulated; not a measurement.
{"formula": "Y3Co2Si4", "space_group": "C2/m", "property": "magnetic moments under pressure", "method": {"name": "r²SCAN, from cells of slightly less and more volume with the shape and atoms relaxed, at 0 K", "program": "dft", "known_error": "In our tests of r²SCAN on three strongly magnetic metals, the net moment's fall with pressure was within 12% of the measured one in two of them, but three times too small in YFe₂, and in 29 crystals whose d ln m/d ln V was 1 or more, another meta-GGA found no magnetic order in half, and typically differed by a factor of two in the rest."}, "notes": ["The remaining notes are on the crystal's structure and ground state.", "r²SCAN puts the magnetic metals Cr, Fe and Co too low in energy beside many of their compounds, so one that has been made can seem unstable, most of all where that element is among its competing phases.", "r²SCAN can give a metal moments that are too large, or that the real one lacks, and can choose the wrong order."], "values": {"log_moment_slope_with_log_volume": 4.6, "hydrostatic_bulk_modulus_GPa": 106}, "structure": {"cell": {"a": 10.535, "b": 4.028, "c": 7.853, "beta": 107.06}, "sites": [["Y", "2a", 0, 0, 0], ["Y", "4i", 0.3828, 0, 0.308], ["Co", "4i", 0.3079, 0, 0.6352], ["Si", "4i", 0.1072, 0, 0.4043], ["Si", "4i", 0.2813, 0, 0.9209]], "relaxed_in": "r²SCAN", "starting_structure": "a calculated one from the Alexandria database"}, "ground_state": {"method": "r²SCAN", "program": "dft", "energy_above_hull_meV_per_atom": 76, "magnetic_order": "antiferromagnetic"}, "notes_on_the_results": {"notes": ["With 2% less and more volume (steps of 0.02 in ln V), and the shape and atoms relaxed, in the same magnetic order, the pressure changes by +2.21 and −2.03 GPa, which is a bulk modulus of 106 GPa. Each 1% of volume changes a by 0.38%, b by 0.28% and c by 0.35%, and the angles too.", "The integral of the spin density's size, which is 0.25 μB per atom, changes by −9.68% when squeezed and by +8.70% when stretched, so d ln m/d ln V is 4.60."]}, "run_times": {"this_property": ["r²SCAN relaxation in a fixed cell, 9 runs (18 atoms, 315 k-points, spin-polarised): from 97 s to 4.1 min (both of those: 3 steps) on 16 vCPUs (Intel Xeon), summing to 25 min."]}}